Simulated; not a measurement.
{"formula": "BaIn2O4", "space_group": "P2_1/m", "property": "point defect", "of": {"defect": "N on O's site", "site": ["O", "2e", 0.1454, 0.25, 0.0702]}, "method": {"name": "r²SCAN supercell at one k-point, searched from several starting structures in PBEsol, relaxed in VASP, given its energies by single points in our DFT code, corrected for its size, and set against HSE06's band edges", "program": "VASP 6.6.1 for the supercells' structures, with our DFT code for their energies, our DFT code for the band edges and the permittivity, and pydefect 0.10.1 for the correction", "known_error": "Twenty-four acceptors' levels were 0.26 eV from measured ones on average, and mostly too deep; formation energies were 0.5 eV off for Schottky and Frenkel pairs, nearly all in halides, and a like calculation of neutral oxygen vacancies was 0.8 eV off. All those tests but the oxygen vacancies' had VASP's energies for the supercells, and not our DFT code's. The cells weren't relaxed again in our DFT code, which would usually change the energies only slightly. A capture's relaxation and emission peak are more sensitive to that."}, "notes": ["The remaining notes are on the crystal's structure and ground state.", "The gap in r²SCAN is typically 20 to 30% too narrow, by our tests."], "structure": {"cell": {"a": 6.379, "b": 4.352, "c": 8.09, "beta": 101.19}, "sites": [["Ba", "2e", 0.2315, 0.25, 0.4267], ["In", "2e", 0.3457, 0.25, 0.8684], ["In", "2e", 0.8442, 0.25, 0.8883], ["O", "2e", 0.0396, 0.25, 0.6946], ["O", "2e", 0.1454, 0.25, 0.0702], ["O", "2e", 0.5593, 0.25, 0.6895], ["O", "2e", 0.6376, 0.25, 0.0693]], "relaxed_in": "r²SCAN", "starting_structure": "a calculated one from the Open Quantum Materials Database"}, "values": {"host_band_gap_eV": 3.7, "stable_charges": null, "transition_levels": [{"charges": "+3/0", "above_valence_band_eV": null, "below_conduction_band_eV": null}, {"charges": "0/-1", "above_valence_band_eV": 1.8, "below_conduction_band_eV": 1.9}], "formation_energy_with_fermi_level_at_valence_band_top_eV": {"+3": null, "+2": null, "0": 3.02, "-1": 4.82}, "formation_energy_with_fermi_level_in_mid_gap_eV": 2.96, "growth_for_these_energies": {"favours_the_defect": "most", "chemical_potentials_from_elements_at_0_K_eV": {"N": -1.03, "O": -3.18}, "in_equilibrium_with": ["elemental In", "N₂ gas at 1000 K and 1 bar", "solid Ba₂In₂O₅ from the Materials Project"]}, "unpaired_electrons": {"+3": null, "0": 1, "-1": 0}, "capture_of_a_carrier": {"charge_before": 0, "captures": "electron", "zero_phonon_line_eV": 1.9, "relaxation_energy_eV": 0.85, "mean_phonon_energy_meV": 51, "huang_rhys_factor": 16.5, "classical_barrier_to_nonradiative_capture_eV": 0.33, "emission_peak_if_radiative_eV": 1.05, "emission_width_at_300_K_eV": 0.57}}, "ground_state": {"method": "r²SCAN", "program": "our DFT code", "energy_above_hull_meV_per_atom": 0, "magnetic_order": "none"}, "notes_on_the_results": {"notes": ["Charges from +3 to −1 were calculated, in a supercell of 70 atoms whose images lie 10.2 Å apart. There, at one mean-value k-point, away from Γ, VASP relaxed 21 defect structures with PBEsol, and then, with r²SCAN, the best at each charge that the defect held. A relaxation stops, often at its first step in the second functional, once it is predicted to gain under 4 meV more in the first or 8 meV in the second, and that gain is counted. One that runs out of steps may have up to 50 meV left. The size correction (after Kumagai and Oba) uses a static permittivity of 10.5 to 13.6 by axis. Of three sites it is on the one that is lowest at a charge of −1, by 0.13 and 0.40 eV in PBEsol. Its other charges were started only there, and on another site its levels may differ. Of the four sites that O has, only three were calculated.", "Aligned by the mean electrostatic potential, HSE06's valence-band top lies 0.72 eV below r²SCAN's, and its conduction-band bottom 0.21 eV above r²SCAN's, whose gap is 2.78 eV with the supercell's settings. Unless it is said below, a deep level stays put while those edges move, so its depth changes by that edge's shift.", "The formation energies and levels are from single points in our DFT code with r²SCAN, at the same k-point, on the structures that VASP relaxed: the perfect cell's and the defect's at charges of +3, +2, +1, 0 and −1. The elements' energies are our DFT code's too, as the chemical potentials are. The structures, the spins, the orbitals that decide which states count and the relaxation that follows a capture are VASP's. So are r²SCAN's own gap and band edges above.", "A charge between +3 and 0 may be stable too.", "At a charge of −1, it has 4 In at 2.14 to 2.19 Å and 1 Ba at 2.80 Å, where O had 4 In at 2.18 to 2.26 Å and 1 Ba at 2.83 Å. At a charge of 0, with one unpaired electron and 64% of the atoms' spin on one N, it has 4 In at 2.20 to 2.33 Å and 1 Ba at 2.82 Å, where O had 4 In at 2.18 to 2.26 Å and 1 Ba at 2.83 Å. At a charge of +3, with two unpaired electrons and 80% of the atoms' spin on one N and one O, it has 1 O at 1.24 Å and 2 In at 2.32 to 2.35 Å, where O had 4 In at 2.18 to 2.26 Å and 1 Ba at 2.83 Å (of which 1 Ba is now 4.87 Å away and 2 In are now 3.70 to 4.84 Å away), and lies 2.7 Å off the site, and one O atom has moved 1.4 Å off its site.", "At a charge of 0 the defect can capture an electron from the conduction-band bottom, which frees 1.90 eV. The atoms then move, by 2.1 amu^½ Å in mass-weighted distance, and give 0.85 eV to phonons, so the emission peaks at 1.05 eV. Of that relaxation, 0.33 eV is the correction for the cell's size, mostly for the ions' polarisation beyond it. The motion and its forces are only those within the cell. By the forces that set off that motion, the phonons' mean energy is 51 meV, and so the Huang–Rhys factor is 17. That makes the band 0.49 eV wide at half its height in the cold, and 0.57 eV at 300 K. The two states' parabolas cross 0.33 eV up, which is the classical barrier to capture without light. Any error in HSE06's gap passes into these energies. Stiff modes rule the phonons' mean energy, so the Huang–Rhys factor is a lower bound. In our tests in GaN, this method's emission peaks were 0.15 to 0.9 eV too low.", "This method gives each carrier all of its band edge's move from r²SCAN to HSE06, or none of it, though a carrier may really take a part. Carriers that several atoms near the defect share are given none, which may leave the calculated state too low at a charge of +1 and 0. So the energy at a charge of +1 turns on that, and isn't settled.", "N₂ and O₂ are taken as no richer than at 1000 K and 1 bar, and all else is at 0 K. With the Fermi level near enough to the valence-band top its energy is below zero, so it would form until it had pushed the Fermi level back.", "No charge more positive than +3 was calculated, though it may reach one, so a level may be missing, and the formation energy too high. Each charge's spin was chosen at a k-point that splits degenerate levels, and in PBEsol unless another came close there, so a higher one may be the true one. At a charge of +3 it has moved so far that it is really an interstitial beside a vacancy. Only the nearest neighbours are listed, so longer bonds may be left out. HSE06 often makes so wide a gap too narrow, by a few tenths of an eV or, in the widest, by over 2 eV, so levels may lie further from one edge or both than is given, and one just inside the true gap may be missed. The edges' error also passes into the formation energies of charged states, and of those with a shallow or localised carrier.", "With two or more holes, this defect may have a lower structure than the search found, since the atoms around it can then bond or move in more ways than were tried. So the values that this is likeliest to change aren't given, and the others are for the structures that were found."]}, "run_times": {"this_property": ["Our DFT code, r²SCAN single point (14 atoms, 48 k-points): 9 s on 4 vCPUs (AMD EPYC).", "Our DFT code, HSE06 single point with band energies (14 atoms, 50 k-points, bands at 1 k-point): 73 s on 16 vCPUs (AMD EPYC).", "Our DFT code, r²SCAN single point with band energies (14 atoms, 80 k-points, bands at 4 k-points): 11 s on 4 vCPUs (AMD EPYC).", "Our DFT code, r²SCAN DFPT Γ-point phonons, permittivity and Born charges with their ground state (14 atoms, 72 k-points, further k-points of its own for the field's response): 38 s on 16 vCPUs (AMD EPYC).", "pydefect, finite-size charge corrections, 25 runs: 2 to 3 s each on 4 vCPUs (AMD EPYC), summing to 62 s.", "Our DFT code, r²SCAN single point, 6 runs (70 atoms, 1 k-point): from 83 s to 3.3 min (spin-polarised, charged cell) on 4 vCPUs (Intel Xeon), summing to 13 min.", "Its runs, timed or not, include those on the perfect crystal, and any on an element, but not those behind its hull of competing phases."]}}